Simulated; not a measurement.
{"formula": "Ra2YbB6O12", "space_group": "R-3", "property": "electric field gradients and quadrupole couplings", "method": {"name": "r²SCAN", "program": "dft", "known_error": "In our tests on 74 crystals, 83 quadrupole couplings of various elements lay typically 10% from the measured ones, and within 25% four times in five, though small ones can be far off."}, "notes": ["The gradients are for atoms at rest. Vzz is the tensor's principal value of largest size. A coupling is the size of eQVzz/h, for the isotope's tabulated quadrupole moment Q (Stone, IAEA, INDC(NDS)-0833, 2021). A site's number counts its element's sites in the structure's order.", "Spin–orbit coupling is left out, which can move the gradients at and beside Yb. In our tests it moved some heavy elements' by next to nothing, and Bi's in Bi₂Se₃ by over half.", "We haven't compared a gradient at Ra with measurement, so the known error doesn't cover it.", "The remaining notes are on the crystal's structure and ground state.", "Nearly all the compounds of Ra from which the hull is built are copies of like elements' compounds, so a missing competing phase is likelier than usual.", "r²SCAN binds trivalent Yb too weakly, by about 0.6 eV for each Yb atom beyond its usual error, and divalent YbCl₂ by 0.4, in our tests against measurement."], "caution": "Some of these results are doubtful; see the notes after them.", "values": {"sites": {"Ra": {"Vzz_1e21_V_per_m2": 23.6, "asymmetry": 0.0}, "Yb": {"Vzz_1e21_V_per_m2": null}, "B": {"Vzz_1e21_V_per_m2": 2.51, "asymmetry": 0.65, "Vzz_axis": "along c", "isotope": "11B", "quadrupole_coupling_size_MHz": 2.46, "highest_NQR_line_MHz": 1.32}, "O1": {"Vzz_1e21_V_per_m2": -6.34, "asymmetry": 0.29, "isotope": "17O", "quadrupole_coupling_size_MHz": 3.92, "highest_NQR_line_MHz": 1.16}, "O2": {"Vzz_1e21_V_per_m2": 7.75, "asymmetry": 0.46, "isotope": "17O", "quadrupole_coupling_size_MHz": 4.8, "highest_NQR_line_MHz": 1.39}}}, "structure": {"cell": {"a": 7.296, "c": 17.772}, "sites": [["Ra", "6c", 0, 0, 0.2119], ["Yb", "3a", 0, 0, 0], ["B", "18f", 0.0498, 0.216, 0.5845], ["O", "18f", 0.01, 0.7573, 0.086], ["O", "18f", 0.0475, 0.2082, 0.4137]], "relaxed_in": "r²SCAN", "starting_structure": "a guess, made by putting other elements into another crystal's structure, with its cell estimated from like compounds, by learned potentials and a fit to DFT's volumes"}, "ground_state": {"method": "r²SCAN", "program": "dft", "energy_above_hull_meV_per_atom": 0, "magnetic_order": "none"}, "notes_on_the_results": {"notes": ["In 10²¹ V/m², Vzz comes out as −13.4 (asymmetry 0.00) at Yb. That isn't given as a value, since the f shell may be partly filled, and this calculation can't be relied on for which of its orbitals are filled.", "By Löwdin's projections, B's p orbital along the axis of Vzz holds 0.54 electrons, and the two across it 0.63 each on average. These counts move charge from anions to cations, so they compare only between sites with like neighbours, and to about 0.03 electron. In our tests an imbalance of under 0.2 electron followed the gradient poorly.", "At Ra, O1 and O2, a coarser mesh of k-points may change the gradient by up to a quarter, or by 0.04 × 10²¹ V/m² where it is small.", "The remaining notes are on the crystal's structure and ground state.", "r²SCAN puts ytterbium's filled 4f states too high, which often closes a gap. In that functional the crystal's electrons nearly fill whole bands, so the real one may well be a semiconductor.", "Spin–orbit coupling takes the ground state's density of states at the Fermi level from 0.15 to 0.00 per eV per atom."]}, "run_times": {"this_property": ["r²SCAN single point with electric field gradients, 2 runs (21 atoms): 31 s (7×7×7 k-mesh) and 65 s (9×9×9 k-mesh) on 16 vCPUs (Intel Xeon).", "r²SCAN single point (21 atoms, 7×7×7 k-mesh): 17 s on 16 vCPUs (AMD EPYC).", "Together these used 30 vCPU-minutes."]}}